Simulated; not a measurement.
{"formula": "CsSnBr3", "space_group": "Pm-3m", "property": "band gap", "method": {"name": "HSE06, without phonons or spin–orbit coupling, but for the values that name the coupling", "program": "dft", "known_error": "In our tests on 31 oxides and halides of Zn, Cd, Ga, In, Ge, Sn or Sb, HSE06's gap was nearly always narrower than the measured one, by 0.55 eV on average."}, "notes": ["The change that spin–orbit coupling makes to the gap is from HSE06 made self-consistent with it.", "If this is a halide perovskite, its gap with the coupling is far too narrow: in our tests by 0.5 eV with germanium, and in static cubic cells by 1.1 to 2.1 with tin and 1.5 with lead.", "The remaining notes are on the crystal's structure and ground state.", "A real form can lie above another if it is made at high pressure or temperature. DFT can also misrank two forms, as r²SCAN puts rutile above anatase, and hcp Co above bcc.", "The ground state's two gaps alone don't show whether spin–orbit coupling has inverted the bands."], "caution": "The crystal's structure or ground state is in some doubt; see the notes after the results.", "structure": {"cell": {"a": 5.773}, "sites": [["Cs", "1a", 0, 0, 0], ["Sn", "1b", 0.5, 0.5, 0.5], ["Br", "3c", 0, 0.5, 0.5]], "relaxed_in": "r²SCAN+rVV10", "starting_structure": "a calculated one from the Materials Project"}, "values": {"band_gap_eV": 0.68, "gap_type": "direct", "valence_top_at": "R", "conduction_bottom_at": "R", "least_direct_gap_eV": 0.68, "band_gap_with_spin_orbit_eV": 0.3, "least_direct_gap_with_spin_orbit_eV": 0.3}, "ground_state": {"method": "r²SCAN+rVV10", "program": "dft", "energy_above_hull_meV_per_atom": 6, "band_gap_eV": 0.45, "band_gap_with_spin_orbit_eV": 0.09, "magnetic_order": "none"}, "notes_on_the_results": {"notes": ["The remaining notes are on the crystal's structure and ground state.", "Another structure of this formula, one from the Materials Project in space group Pnma, lies 6 meV per atom below the crystal."]}, "run_times": {"this_property": ["HSE06 single point with band energies (5 atoms, 5×5×5 k-mesh, bands at 1 k-point): 8 s on 16 vCPUs (Intel Xeon).", "HSE06+SOC single point with band energies, 3 runs (5 atoms, 5×5×5 k-mesh): from 1.9 min (bands at 1 k-point) to 3.8 min (bands at 3 k-points) on 16 vCPUs (Intel Xeon), summing to 8.5 min.", "Together these used 2.3 vCPU-hours."]}}